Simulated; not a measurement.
{"formula": "ErCuPb", "space_group": "P6_3mc", "property": "electric field gradients and quadrupole couplings", "method": {"name": "r²SCAN", "program": "our DFT code", "known_error": "In our tests on 74 crystals, 83 quadrupole couplings of various elements lay typically 10% from the measured ones, and within 25% four times in five, though small ones can be far off."}, "notes": ["The gradients are for atoms at rest. Vzz is the tensor's principal value of largest size. A coupling is the size of eQVzz/h, for the isotope's tabulated quadrupole moment Q (Stone, IAEA, INDC(NDS)-0833, 2021).", "Spin–orbit coupling is left out, which can move the gradients at and beside Pb. In our tests it moved some heavy elements' by next to nothing, and Bi's in Bi₂Se₃ by over half.", "We haven't compared a gradient at Pb with measurement, so the known error doesn't cover it.", "In our tests on five metals of lanthanides with 4f in the core, each relaxed in both codes, our DFT code's and VASP's gradients at atoms other than the lanthanide and Pt differed by up to a quarter, and small ones and their asymmetries by more.", "Any hyperfine field from the 4f moments of Er is left out.", "The remaining notes are on the crystal's structure and ground state.", "A real form can lie above another if it is made at high pressure or temperature. DFT can also misrank two forms, as r²SCAN puts rutile above anatase, and hcp Co above bcc.", "Er is calculated as trivalent, with its 4f electrons held in the core, so their moment and levels are left out. Its PAW file is pslibrary's, regenerated with an added f projector that was set by agreement with VASP.", "The ground state's values with spin–orbit coupling are our DFT code's without it, plus the changes that VASP finds in r²SCAN, since our DFT code can't add it with our PAW files that hold 4f electrons in the core."], "caution": "Some of these results are doubtful; see the notes after them.", "values": {"sites": {"Er": {"Vzz_1e21_V_per_m2": null}, "Cu": {"Vzz_1e21_V_per_m2": -0.31, "asymmetry": 0.0, "Vzz_axis": "along c (towards a neighbouring Pb)", "isotope": "63Cu", "quadrupole_coupling_size_MHz": 1.64, "highest_NQR_line_MHz": 0.819}, "Pb": {"Vzz_1e21_V_per_m2": 14.7, "asymmetry": 0.0}}}, "structure": {"cell": {"a": 4.544, "c": 7.307}, "sites": [["Er", "2a", 0, 0, 0], ["Cu", "2b", "1/3", "2/3", 0.1662], ["Pb", "2b", "1/3", "2/3", 0.7694]], "relaxed_in": "r²SCAN", "starting_structure": "a calculated one from the Materials Project"}, "ground_state": {"method": "r²SCAN", "program": "our DFT code", "energy_above_hull_meV_per_atom": 29, "magnetic_order_without_4f_moments": "none"}, "notes_on_the_results": {"notes": ["In 10²¹ V/m², Vzz comes out as −2.93 (asymmetry 0.00) at Er. That isn't given as a value, since the 4f electrons are frozen as a round shell, which leaves out their own gradient.", "By Löwdin's projections, Cu's d orbitals hold 9.73 electrons, and dxy + dx²−y² − (dxz + dyz)/2 − dz² is −0.04, with z along the axis of Vzz. These counts move charge from anions to cations, so they compare only between sites with like neighbours, and to about 0.03 electron. A positive imbalance makes Vzz more positive, but uneven p orbitals, which aren't counted, often outweigh it.", "At Pb, a coarser mesh of k-points may change the gradient by up to a quarter, or by 0.04 × 10²¹ V/m² where it is small.", "The remaining notes are on the crystal's structure and ground state.", "The crystal lies 29 meV per atom above another structure of this formula, one built by analogy with a form of ErAuPb, in space group F-43m."]}, "run_times": {"this_property": ["Our DFT code, r²SCAN single point with electric field gradients, 2 runs (6 atoms): 31 s (1,764 k-points) and 53 s (3,564 k-points) on 4 vCPUs (AMD EPYC).", "Our DFT code, r²SCAN single point (6 atoms, 847 k-points): 23 s on 4 vCPUs (AMD EPYC).", "Together these used 7.1 vCPU-minutes."]}}